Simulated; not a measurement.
{"formula": "SnS2", "space_group": "P-3m1", "property": "point defect", "of": {"defect": "N on S's site"}, "method": {"name": "HSE06 supercell at one k-point, with the atoms held where r²SCAN+rVV10 left them after a search in PBEsol, and corrected for its size", "program": "VASP 6.6.1, with our DFT code for the band gap and the permittivities, and pydefect 0.10.1 for the correction", "known_error": "Only two deep acceptors' levels were checked, which were 0.06 and 0.13 eV deeper than measured."}, "notes": ["Charges from +3 to −1 were calculated, in a supercell of 54 atoms whose images lie 11.0 Å apart. There, at one mean-value k-point, away from Γ, VASP relaxed 14 defect structures with PBEsol, and then, with r²SCAN+rVV10, the best at each charge that the defect held. A relaxation stops, often at its first step in the second functional, once it is predicted to gain under 4 meV more in the first or 8 meV in the second, and that gain is counted. One that runs out of steps may have up to 50 meV left. The size correction (after Kumagai and Oba) uses a static permittivity of 5.6 to 17.0 by axis.", "The remaining notes are on the crystal's structure and ground state.", "The gap in r²SCAN+rVV10 is typically 20 to 30% too narrow, by our tests."], "caution": "Some of these results are doubtful; see the notes after them.", "structure": {"cell": {"a": 3.661, "c": 5.965}, "sites": [["Sn", "1a", 0, 0, 0], ["S", "2d", "1/3", "2/3", 0.2455]], "relaxed_in": "r²SCAN+rVV10", "starting_structure": "a measured one from the Crystallography Open Database"}, "values": {"host_band_gap_eV": 2.32, "stable_charges": null, "transition_levels": [{"charges": "+3/0", "above_valence_band_eV": null, "below_conduction_band_eV": null}, {"charges": "0/-1", "above_valence_band_eV": 1.36, "below_conduction_band_eV": 0.96}]}, "ground_state": {"method": "r²SCAN+rVV10", "program": "our DFT code", "energy_above_hull_meV_per_atom": 0, "magnetic_order": "none"}, "notes_on_the_results": {"notes": ["VASP then ran HSE06 on five of the defect's structures and on the perfect cell, with the atoms held. Those are the states that were stable in r²SCAN or might become so, and the hybrid hasn't tested any other charge. The valence-band top is the perfect cell's highest level, moved by r²SCAN's step from its k-point to the true top, and the gap of 2.3 eV is HSE06's by our DFT code. These values leave out spin–orbit coupling, which hardly changes the ground state's gap.", "The study in r²SCAN has these doubts. The closed shell at a charge of +1 came out unstable beside a stable open one, from whose structure it wasn't started. So a lower form or spin of it may have been missed, and its energy and levels aren't settled. That charge may be the lowest in mid-gap, so the energy there isn't settled. The hybrid ran only on its structures, so a level beside a charge of +1 isn't settled here either.", "As the Fermi level rises through the gap, the defect's charge seems to go from +3 to 0, then −1. (+3/0) isn't settled, and came out 1.21 eV above the valence-band top and 1.11 eV below the conduction-band bottom. It takes more than one electron at once (negative U), and there the charge +2 lies 0.80 eV higher and +1 lies 0.05 eV higher. (0/−1) lies 1.36 eV above the valence-band top and 0.96 eV below the conduction-band bottom.", "Counting from the valence-band top, the study from r²SCAN+rVV10's energies, in the same gap, has (+3/0) at 1.10 eV; (0/−1) at 1.35 eV. Not all of that study's levels are settled.", "At a charge of −1, it has 3 Sn at 2.12 Å, where S had 3 Sn at 2.57 Å, and lies 0.6 Å off the site. At a charge of 0, with one unpaired electron and 78% of the atoms' spin on one N, it has 3 Sn at 2.20 Å, where S had 3 Sn at 2.57 Å, and lies 0.7 Å off the site. At a charge of +3, it has 1 S at 1.67 Å and 3 Sn at 2.23 to 2.37 Å, where S had 3 Sn at 2.57 Å, and lies 0.6 Å off the site, and one S atom has moved 2.4 Å towards the defect's site.", "No charge more positive than +3 was calculated, though it may reach one, so a level may be missing. Only the nearest neighbours are listed, so longer bonds may be left out."]}, "run_times": {"this_property": ["Our DFT code, r²SCAN single point, 2 runs (3 atoms): 3 s (196 k-points) and 4 s (700 k-points) on 4 vCPUs.", "Our DFT code, r²SCAN single point with band energies, 4 runs (3 atoms): from 3 s (196 k-points, bands at 32 k-points) to 7 s (288 k-points, bands at 4 k-points) on 4 vCPUs, summing to 18 s.", "Our DFT code, HSE06 single point with band energies (3 atoms, 196 k-points, bands at 3 k-points): 13 s on 16 vCPUs (AMD EPYC).", "Our DFT code, r²SCAN DFPT Γ-point phonons, permittivity and Born charges with their ground state (3 atoms, 243 k-points, further k-points of its own for the field's response): 20 s on 4 vCPUs (AMD EPYC).", "pydefect, finite-size charge corrections, 19 runs: 2 to 3 s each on 4 vCPUs, summing to 50 s.", "Its runs, timed or not, include those on the perfect crystal, and the semilocal search for the defect's structures."]}}